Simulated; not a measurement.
{"formula": "C14H14Cl2CuN2O2", "space_group": "P-1", "property": "band gap and magnetic moments under pressure", "method": {"name": "r²SCAN+rVV10, from cells of slightly less and more volume with the shape and atoms relaxed, at 0 K", "program": "dft", "known_error": "In our tests of r²SCAN on nine mostly stiff crystals without moments, the gap's dE/d ln V was on average 1.0 eV from the measured one and its dE/dP 7 meV per GPa, though a soft crystal's error per GPa can be many times that, and those tests say nothing of a magnet's slopes."}, "notes": ["Its molecules, chains or layers are only weakly bound to one another, so the modulus, and any slope per GPa, is rough.", "The remaining notes are on the crystal's structure and ground state.", "r²SCAN binds monovalent Cu in oxides too weakly against divalent Cu and the metal, by about 0.1 eV for each Cu atom in our test against measurement. So it makes Cu₂O unstable against CuO and Cu, though the real one is stable. r²SCAN binds monovalent Cu in halides too weakly against divalent Cu and the metal, by 0.3 to 0.5 eV for each Cu atom in our tests against measurement. So it makes the real CuCl, CuBr and CuI unstable, and halides with less Cu too stable.", "Without a U, the gap in r²SCAN+rVV10 of a compound with moments on an open d shell can be several times too narrow.", "r²SCAN+rVV10 can choose the wrong magnetic order, or give one to a crystal that really has none."], "caution": "Some of these results are doubtful; see the notes after them.", "values": {"gap_slope_with_pressure_meV_per_GPa": -22.1, "gap_slope_with_log_volume_eV": 0.28, "least_direct_gap_slope_with_log_volume_eV": 0.18, "log_moment_slope_with_log_volume": null, "hydrostatic_bulk_modulus_GPa": 12.5}, "structure": {"cell": {"a": 7.315, "b": 7.236, "c": 7.883, "alpha": 99.33, "beta": 108.28, "gamma": 109.48}, "sites": [["N", "2i", 0.1875, 0.1472, 0.8888], ["H", "2i", 0.1746, 0.6344, 0.4545], ["H", "2i", 0.1601, 0.3322, 0.5213], ["H", "2i", 0.1761, 0.8319, 0.6166], ["H", "2i", 0.3033, 0.6687, 0.0512], ["H", "2i", 0.3993, 0.8754, 0.5544], ["H", "2i", 0.4512, 0.1507, 0.0869], ["H", "2i", 0.4514, 0.5719, 0.337], ["Cu", "1a", 0, 0, 0], ["C", "2i", 0.1045, 0.1973, 0.7341], ["C", "2i", 0.1293, 0.8666, 0.3414], ["C", "2i", 0.228, 0.8014, 0.5033], ["C", "2i", 0.2302, 0.2979, 0.6486], ["C", "2i", 0.394, 0.1946, 0.9619], ["C", "2i", 0.4455, 0.3474, 0.7248], ["C", "2i", 0.4706, 0.7049, 0.1161], ["O", "2i", 0.2328, 0.9687, 0.2677], ["Cl", "2i", 0.0299, 0.3122, 0.1711]], "relaxed_in": "r²SCAN+rVV10", "starting_structure": "a measured one from the Crystallography Open Database"}, "ground_state": {"method": "r²SCAN+rVV10", "program": "dft", "energy_above_hull_meV_per_atom": 233, "band_gap_eV": 1.52, "magnetic_order": "ferromagnetic", "kind_of_order_is_decided_in_this_method": false}, "notes_on_the_results": {"notes": ["With 2% less and more volume (steps of 0.02 in ln V), and the shape and atoms relaxed, in the same magnetic order, the pressure changes by +0.27 and −0.23 GPa, which is a bulk modulus of 12.5 GPa. Each 1% of volume changes a by 0.31%, b by 0.67% and c by 0.20%, and the angles too.", "The r²SCAN+rVV10 gap changes by −6 meV when squeezed and by +5 meV when stretched, so dE/d ln V is 0.28 eV and dE/dP is −22.1 meV per GPa.", "The least direct gap changes by −3 meV when squeezed and by +4 meV when stretched, so its dE/d ln V is 0.18 eV and its dE/dP is −14.7 meV per GPa.", "The moments are too weak for a slope, at 0.034 μB per atom. From the squeezed cell to the stretched one, the integral of the spin density's size is 0.034, 0.034 and 0.034 μB per atom.", "A slope of under 1 eV in the volume is within the method's error, so even its sign is unsure.", "The remaining notes are on the crystal's structure and ground state.", "Its volume ends 6% smaller than in the measured structure from which it began. The calculation leaves out thermal and zero-point expansion.", "The magnetic order is undecided, since the lowest states are too close to rank with confidence. The spins lie 7.2 Å or more apart and hardly couple, so they would be paramagnetic at all but the lowest temperatures."]}, "run_times": {"this_property": ["r²SCAN+rVV10 relaxation in a fixed cell, 11 runs (35 atoms, 5×5×5 k-mesh, spin-polarised): from 27 s (1 step) to 1.7 min (7 steps) on 16 vCPUs, summing to 12 min.", "r²SCAN+rVV10 single point with band energies, 3 runs (35 atoms, 5×5×5 k-mesh, bands at 38 k-points, spin-polarised): 25 to 55 s each on 16 vCPUs, summing to 2.0 min.", "Together these used 3.9 vCPU-hours."]}}